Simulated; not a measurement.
{"formula": "Li2Tl2GeTe4", "space_group": "Fmm2", "property": "Bader charges", "method": {"name": "r²SCAN+rVV10, with Bader's analysis of the density", "program": "our DFT code", "known_error": "In our tests on over 100 crystals, our DFT code's and VASP's mean charges of an element differed by 0.01 e in the median, and by about 0.3 e at most, in perchlorates, where our DFT code's match a calculation with all the electrons."}, "notes": ["A Bader charge is not an oxidation state: in a salt it's usually smaller, and in an alloy it also counts how the atoms share the space.", "Our own script averages the atoms' charges, and gives any maximum of the density on a bond between two like atoms of a non-metal or metalloid to those atoms.", "The values leave out spin–orbit coupling.", "The remaining notes are on the crystal's structure and ground state.", "Without spin–orbit coupling, a narrow gap in r²SCAN+rVV10 of a compound of Sb, Te, Hg or Tl can be too wide as well as too narrow.", "With spin–orbit coupling a gap in r²SCAN+rVV10 is usually too narrow, so it needn't be nearer the real one than the gap without."], "values": {"mean_charges_e": {"Li": 0.87, "Tl": 0.47, "Ge": 0.44, "Te": -0.78}, "mean_basin_volumes_Å3": {"Li": 3.9, "Tl": 30.1, "Ge": 19.5, "Te": 43.4}}, "structure": {"cell": {"a": 12.125, "b": 11.966, "c": 7.199}, "sites": [["Li", "8d", 0.1186, 0, 0], ["Tl", "8b", 0.25, 0.25, 0.1128], ["Ge", "4a", 0, 0, 0.5897], ["Te", "8c", 0, 0.1702, 0.8169], ["Te", "8d", 0.1692, 0, 0.3675]], "relaxed_in": "r²SCAN+rVV10", "starting_structure": "a calculated one, made by putting other elements into a structure from the Materials Project or the Crystallography Open Database and relaxing it with the learned potential PET-OMat"}, "ground_state": {"method": "r²SCAN+rVV10", "program": "our DFT code", "energy_above_hull_meV_per_atom": 21, "magnetic_order": "none"}, "run_times": {"this_property": ["Our DFT code, r²SCAN+rVV10 single point with Bader charges (9 atoms, 189 k-points): 66 s on 4 vCPUs (Intel Xeon)."]}}